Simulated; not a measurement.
{"formula": "C13H21NO4S", "space_group": "C2", "property": "effective masses", "method": {"name": "r²SCAN+rVV10 without spin–orbit coupling or phonons, as the bare bands' conductivity masses, averaged over each edge's carriers at 300 K", "program": "The DFT code and BoltzTraP2 26.3.1"}, "notes": ["A carrier's mass is the harmonic mean over directions.", "The distance to the next band is the least at one k-point, among the states within 0.1 eV of the edge.", "A density-of-states mass gives the effective density of states at 300 K, and can lie under the conductivity mass where a band isn't parabolic.", "Coordinates of k are in the reciprocal axes of the conventional cell.", "The remaining notes are on the crystal's structure and ground state.", "In a crystal of molecules, the gap in r²SCAN+rVV10 was typically 35 to 45% narrower than by G₀W₀ in our tests."], "caution": "Some of these results are doubtful; see the notes after them.", "values": {"electron_mass_mₑ": 1.8, "electron_masses_by_direction_mₑ": {"along b": 1.4, "at 9° from the normal to the ab plane": 1.9, "at 9° from a": 2.5}, "electron_density_of_states_mass_mₑ": 1.7, "effective_density_of_conduction_states_at_300_K_per_cm3": 5.6e+19, "conduction_bottom_at": "zone-boundary point k = (1, 0, 0)", "distance_to_the_next_conduction_band_eV": 0.52, "hole_mass_mₑ": 26, "hole_masses_by_direction_mₑ": {"at 14° from [101]": 20, "along b": 29, "at 8° from [10−1]": 32}, "hole_density_of_states_mass_mₑ": 16, "effective_density_of_valence_states_at_300_K_per_cm3": 1.7e+21, "valence_top_at": "zone-boundary point k = (0.5, 0.5, −0.5)", "distance_to_the_next_valence_band_eV": 0.0}, "structure": {"cell": {"a": 16.325, "b": 7.455, "c": 11.299, "beta": 115.22}, "sites": [["C", "4c", 0.0005, 0.0035, 0.2823], ["C", "4c", 0.0089, 0.9789, 0.1543], ["C", "4c", 0.0727, 0.1337, 0.3684], ["C", "4c", 0.1074, 0.5, 0.7729], ["C", "4c", 0.1583, 0.7371, 0.6085], ["C", "4c", 0.1653, 0.5407, 0.5676], ["C", "4c", 0.1732, 0.0536, 0.2739], ["C", "4c", 0.1832, 0.2431, 0.2212], ["C", "4c", 0.205, 0.5447, 0.7986], ["C", "4c", 0.2171, 0.738, 0.7584], ["C", "4c", 0.2345, 0.4601, 0.6956], ["C", "4c", 0.2374, 0.9948, 0.0585], ["C", "4c", 0.2493, 0.2592, 0.6989], ["H", "4c", 0.0103, 0.1006, 0.905], ["H", "4c", 0.0091, 0.8748, 0.3324], ["H", "4c", 0.0333, 0.8693, 0.9042], ["H", "4c", 0.0668, 0.0556, 0.7375], ["H", "4c", 0.0618, 0.2677, 0.3238], ["H", "4c", 0.0567, 0.5328, 0.6753], ["H", "4c", 0.0734, 0.146, 0.4652], ["H", "4c", 0.0895, 0.5728, 0.8422], ["H", "4c", 0.0883, 0.7736, 0.5849], ["H", "4c", 0.1014, 0.3572, 0.7905], ["H", "4c", 0.1008, 0.4702, 0.5348], ["H", "4c", 0.1122, 0.3988, 0.0758], ["H", "4c", 0.1662, 0.0256, 0.0246], ["H", "4c", 0.1745, 0.3443, 0.2852], ["H", "4c", 0.1833, 0.8325, 0.5582], ["H", "4c", 0.1869, 0.5308, 0.4895], ["H", "4c", 0.2009, 0.845, 0.811], ["H", "4c", 0.2118, 0.1836, 0.7425], ["H", "4c", 0.2364, 0.2039, 0.603], ["H", "4c", 0.2364, 0.5663, 1.0024], ["H", "4c", 0.2449, 0.8518, 0.0443], ["O", "4c", 0.0895, 0.6297, 0.2704], ["O", "4c", 0.1188, 0.2702, 0.0912], ["O", "4c", 0.117, 0.6484, 0.0747], ["O", "4c", 0.1611, 0.0699, 0.3915], ["N", "4c", 0.1037, 0.94, 0.1803], ["S", "4c", 0.1322, 0.7252, 0.2005]], "relaxed_in": "r²SCAN+rVV10", "starting_structure": "a measured one from the Crystallography Open Database"}, "ground_state": {"method": "r²SCAN+rVV10", "program": "dft", "energy_above_hull_meV_per_atom": 177, "magnetic_order": "none"}, "notes_on_the_results": {"notes": ["HSE06 puts the valence top at Γ, so the holes' masses may differ from these.", "The remaining notes are on the crystal's structure and ground state.", "Its volume ends 5% smaller than in the measured structure from which it began. The calculation leaves out thermal and zero-point expansion."], "on_the_method": {"known_error": "We have no test on crystals of molecules or on bands as narrow as its holes', whose masses depend strongly on the functional, and whose real carriers often hop as small polarons."}}, "run_times": {"this_property": ["r²SCAN+rVV10 single point with band energies, 5 runs (80 atoms, 18 k-points): from 40 s (bands at 31 k-points) to 3.8 min (bands at 320 k-points) on 16 vCPUs (Intel Xeon), summing to 9.9 min.", "BoltzTraP2, band interpolation and Boltzmann transport (80 atoms, 5 bands, 233 irreducible k-points): 3 s on 4 vCPUs (AMD EPYC).", "Together these used 2.7 vCPU-hours."]}}